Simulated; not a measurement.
{"formula": "Hf2SnC", "space_group": "P6_3/mmc", "property": "the elastic constants, and the bulk, shear and Young's moduli", "method": {"name": "small strains, starting from the crystal as relaxed in BEEF-vdW", "program": "VASP 6.6.1", "run_in": "BEEF-vdW", "as_run": ["VASP strained the relaxed crystal, in BEEF-vdW."], "in_general": "The cell is strained slightly along each independent direction, its atoms are relaxed, and the elastic constants are read from the stresses, in the ground state's own method and magnetic order. The moduli are Hill's means for a dense polycrystal at 0 K. They say how a perfect crystal gives at first, and nothing of when it yields or breaks. Our DFT code, VASP or ABINIT gives the forces and stresses, and our own scripts fit the constants to them. Outside our DFT code they also relax the atoms, and they correct VASP's stress for its cutoff."}, "notes": ["VASP strained the relaxed crystal, in BEEF-vdW."], "structure": {"cell": {"a": 3.345, "c": 14.5}, "sites": [["Hf", "4f", "1/3", "2/3", 0.5847], ["Sn", "2c", "1/3", "2/3", 0.25], ["C", "2a", 0, 0, 0]], "relaxed_in": "BEEF-vdW", "starting_structure": "a calculated one from the Materials Project"}, "values": {"bulk_modulus_in_GPa": 139, "shear_modulus_in_GPa": 87, "Young's_modulus_in_GPa": 216}, "notes_on_the_results": {"notes": ["Elastic constants in GPa (atoms relaxed under strains of about 2%, x along a and y in the plane of a and b): C₁₁ = 242, C₁₂ = 62.4, C₁₃ = 101, C₃₃ = 246, C₄₄ = 97.9.", "A polycrystal, by Hill's mean: bulk modulus 139 GPa, shear modulus 86.9 GPa, Young's modulus 216 GPa, Poisson's ratio 0.24."]}, "run_times": {"this_calculation": ["The learned potential PET-OMat, finite-difference Hessian to precondition DFT's relaxation, 4 runs (8 atoms): 7 to 8 s each on 4 vCPUs (AMD EPYC), summing to 31 s.", "VASP, BEEF-vdW relaxation in a fixed cell for the elastic constants, 4 runs (8 atoms, 2,000 k-points): from 7.7 min (2 steps) to 30 min (3 steps) on 16 vCPUs, summing to 75 min.", "Together these used 20 vCPU-hours."]}}